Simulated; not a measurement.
{"formula": "Rh2CuGe", "space_group": "Fm-3m", "property": "surface energy and work function", "of": {"face": "(1 1 0)", "termination": "Rh2CuGe, with Rh2CuGe at 2.10 Å beneath it as cut"}, "method": {"name": "r²SCAN on a slab", "program": "dft", "known_error": "In our r²SCAN tests, work functions were 0.2 eV too low on average and up to 0.7 (37 faces of 16 crystals), and five elements' mean surface energies within 21% of measurement; compounds' are untested."}, "notes": ["The surface stress is rough: in our test on one face of a metal, it went from 0.8 to 1.9 N/m with the mesh and the thickness.", "The cut breaks 16.1 Cu–Ge (2.97 Å), 16.1 Rh–Cu (2.57 Å), 16.1 Rh–Ge (2.57 Å) and 16.1 Rh–Rh (2.97 Å) bonds per nm², for the two new faces together.", "The slab is bare and stoichiometric. A learned potential (PET-OMat) chose its cut and starting positions, from which r²SCAN relaxed it. A reconstruction may have been missed, and no other thickness was tried."], "values": {"surface_energy_J_per_m2": 1.75, "work_function_eV": 4.85, "tensile_surface_stress_averaged_over_directions_N_per_m": 3.1, "outer_atoms_move_out_from_slab_middle_A": {"Rh": -0.1, "Cu": 0.15, "Ge": -0.02}}, "structure": {"cell": {"a": 5.932}, "sites": [["Rh", "8c", 0.25, 0.25, 0.25], ["Cu", "4a", 0, 0, 0], ["Ge", "4b", 0.5, 0.5, 0.5]], "relaxed_in": "r²SCAN", "starting_structure": "a calculated one from the Open Quantum Materials Database", "slab": {"atoms": 28, "thickness_A": 14.7, "surface_cell": {"a": 4.19, "b": 5.93, "gamma": 90.0}}}, "ground_state": {"method": "r²SCAN", "program": "dft", "energy_above_hull_meV_per_atom": 0, "magnetic_order": "none"}, "run_times": {"this_property": ["The learned potential PET-OMat, first guess at the structure, which DFT may not use (4 atoms): 8 s on 4 vCPUs (AMD EPYC).", "The learned potential PET-OMat, screening and relaxations of candidate slabs, 3 runs (at most 112 atoms): from 27 s (1 face) to 47 s (7 faces) on 16 vCPUs, summing to 1.7 min.", "r²SCAN relaxation in a fixed cell, 7 runs (cell with vacuum): from 17 s (20 atoms, 81 k-points, 5 steps) to 51 s (40 atoms, 49 k-points, 5 steps) on 16 vCPUs, summing to 3.8 min.", "r²SCAN single point, 8 runs: from 20 s (20 atoms, 169 k-points, cell with vacuum) to 68 s (40 atoms, 100 k-points, cell with vacuum) on 16 vCPUs, summing to 6.2 min.", "r²SCAN single point, 4 runs: from 29 s (4 atoms, 3,211 k-points) to 66 s (8 atoms, 2,200 k-points) on 4 vCPUs, summing to 3.0 min.", "Together these used 3.3 vCPU-hours.", "These runs were for 7 cuts of its faces together."]}}